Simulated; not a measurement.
{"formula": "HgZn2S3", "space_group": "Fdd2", "property": "Raman spectrum", "method": {"name": "harmonic modes at Γ, from force constants, Born charges and Raman tensors by perturbation theory in r²SCAN, with Placzek's formula for a powder's areas at 532 nm and 300 K, off resonance", "program": "The DFT code, with our own scripts for the modes, their symmetries and their areas", "known_error": "In our tests on 40 insulators, half of 110 measured Raman lines were met within 1.4%, and nine in ten within 7%; the line of largest area was the one that is measured strongest in 8 of 10 crystals (whose spectra we took from memory), and no efficiency was set against a measured one."}, "notes": ["Strongest means of largest area. Widths aren't calculated, and a narrow line may stand taller.", "Only a few kinds of bond are examined in naming a mode's motion, so it may also stretch others.", "Stability away from Γ wasn't calculated.", "The values leave out spin–orbit coupling.", "The remaining notes are on the crystal's structure and ground state.", "The gap in r²SCAN is typically 20 to 30% too narrow, by our tests."], "caution": "Some of these results are doubtful; see the notes after them.", "values": {"lines_allowed_by_symmetry": 69, "strongest_line_cm-1": 54, "strongest_line_percent_of_area": 26, "strongest_line_efficiency_1e-9_per_cm_per_sr": 490, "total_efficiency_1e-9_per_cm_per_sr": 1900, "lines": [{"frequency_cm-1": 32, "symmetry": "A1", "area_percent_of_strongest": null, "kinetic_energy_and_motion": "Hg 84%"}, {"frequency_cm-1": 33, "symmetry": "B1", "area_percent_of_strongest": null, "kinetic_energy_and_motion": "Hg 91%"}, {"frequency_cm-1": 35, "symmetry": "B2", "area_percent_of_strongest": null, "kinetic_energy_and_motion": "Hg 83%"}, {"frequency_cm-1": 36, "symmetry": "A2", "area_percent_of_strongest": null, "kinetic_energy_and_motion": "Hg 88%"}, {"frequency_cm-1": 42, "symmetry": "A2", "area_percent_of_strongest": null, "kinetic_energy_and_motion": "Hg 87%"}, {"frequency_cm-1": 43, "symmetry": "B2", "area_percent_of_strongest": null, "kinetic_energy_and_motion": "Hg 73%, Zn 17%"}, {"frequency_cm-1": 44, "symmetry": "B1", "area_percent_of_strongest": null, "kinetic_energy_and_motion": "Hg 83%"}, {"frequency_cm-1": 45, "symmetry": "A1", "area_percent_of_strongest": null, "kinetic_energy_and_motion": "Hg 77%"}, {"frequency_cm-1": 53, "symmetry": "A2", "area_percent_of_strongest": "<1", "kinetic_energy_and_motion": "Hg 80%"}, {"frequency_cm-1": 54, "symmetry": "A1", "area_percent_of_strongest": 100, "kinetic_energy_and_motion": "Hg 51%, Zn 35%"}, {"frequency_cm-1": 60, "symmetry": "B1", "area_percent_of_strongest": 35, "kinetic_energy_and_motion": "Zn 46%, Hg 38%, S 16%"}, {"frequency_cm-1": 61, "symmetry": "B2", "area_percent_of_strongest": 17, "kinetic_energy_and_motion": "Zn 57%, Hg 22%, S 21%"}, {"frequency_cm-1": 67, "symmetry": "B2", "area_percent_of_strongest": 28, "kinetic_energy_and_motion": "Zn 52%, Hg 32%, S 17%"}, {"frequency_cm-1": 78, "symmetry": "A1", "area_percent_of_strongest": 10, "kinetic_energy_and_motion": "Zn 75%, S 20%"}, {"frequency_cm-1": 80, "symmetry": "B1", "area_percent_of_strongest": "<1", "kinetic_energy_and_motion": "Zn 77%, S 21%"}, {"frequency_cm-1": 81, "symmetry": "A2", "area_percent_of_strongest": "<1", "kinetic_energy_and_motion": "Zn 77%, S 20%"}, {"frequency_cm-1": 87, "symmetry": "A2", "area_percent_of_strongest": "<1", "kinetic_energy_and_motion": "Zn 82%, S 16%"}, {"frequency_cm-1": 91, "symmetry": "B1", "area_percent_of_strongest": "<1", "kinetic_energy_and_motion": "Zn 82%, S 18%"}, {"frequency_cm-1": 95, "symmetry": "B2", "area_percent_of_strongest": 2, "kinetic_energy_and_motion": "Zn 79%, S 17%"}, {"frequency_cm-1": 101, "symmetry": "B1", "area_percent_of_strongest": 1, "kinetic_energy_and_motion": "Zn 81%"}, {"frequency_cm-1": 103, "symmetry": "A1", "area_percent_of_strongest": 3, "kinetic_energy_and_motion": "Zn 85%"}, {"frequency_cm-1": 108, "symmetry": "B2", "area_percent_of_strongest": "<1", "kinetic_energy_and_motion": "Zn 84%"}, {"frequency_cm-1": 117, "symmetry": "A2", "area_percent_of_strongest": "<1", "kinetic_energy_and_motion": "Zn 73%, S 17%"}, {"frequency_cm-1": 128, "symmetry": "B1", "area_percent_of_strongest": "<1", "kinetic_energy_and_motion": "Zn 75%, S 21%"}, {"frequency_cm-1": 143, "symmetry": "B2", "area_percent_of_strongest": 2, "kinetic_energy_and_motion": "Zn 67%, Hg 19%"}, {"frequency_cm-1": 151, "symmetry": "A1", "area_percent_of_strongest": 2, "kinetic_energy_and_motion": "Zn 73%, Hg 15%"}, {"frequency_cm-1": 155, "symmetry": "B1", "area_percent_of_strongest": 1, "kinetic_energy_and_motion": "Zn 73%"}, {"frequency_cm-1": 157, "symmetry": "A2", "area_percent_of_strongest": "<1", "kinetic_energy_and_motion": "Zn 79%"}, {"frequency_cm-1": 167, "symmetry": "A1", "area_percent_of_strongest": 2, "kinetic_energy_and_motion": "Zn 85%"}, {"frequency_cm-1": 172, "symmetry": "B2", "area_percent_of_strongest": "<1", "kinetic_energy_and_motion": "Zn 89%"}, {"frequency_cm-1": 173, "symmetry": "B1", "area_percent_of_strongest": "<1", "kinetic_energy_and_motion": "Zn 90%"}, {"frequency_cm-1": 178, "symmetry": "B2", "area_percent_of_strongest": "<1", "kinetic_energy_and_motion": "Zn 92%"}, {"frequency_cm-1": 184, "symmetry": "A2", "area_percent_of_strongest": "<1", "kinetic_energy_and_motion": "Zn 87%"}, {"frequency_cm-1": 227, "symmetry": "A1", "area_percent_of_strongest": 7, "kinetic_energy_and_motion": "S 80%, Zn 16%"}, {"frequency_cm-1": 231, "symmetry": "B1", "area_percent_of_strongest": 6, "kinetic_energy_and_motion": "S 82%"}, {"frequency_cm-1": 239, "symmetry": "B2", "area_percent_of_strongest": 4, "kinetic_energy_and_motion": "S 73%, Zn 24%; stretches Zn–S"}, {"frequency_cm-1": 243, "symmetry": "A1", "area_percent_of_strongest": 4, "kinetic_energy_and_motion": "S 76%, Zn 22%; stretches Zn–S"}, {"frequency_cm-1": 249, "symmetry": "B1", "area_percent_of_strongest": 3, "kinetic_energy_and_motion": "S 80%, Zn 18%; stretches Zn–S"}, {"frequency_cm-1": 250, "symmetry": "B2", "area_percent_of_strongest": "<1", "kinetic_energy_and_motion": "S 81%, Zn 16%; stretches Zn–S"}, {"frequency_cm-1": 250, "symmetry": "A2", "area_percent_of_strongest": "<1", "kinetic_energy_and_motion": "S 88%"}, {"frequency_cm-1": 253, "symmetry": "A2", "area_percent_of_strongest": "<1", "kinetic_energy_and_motion": "S 90%"}, {"frequency_cm-1": 263, "symmetry": "A1", "area_percent_of_strongest": 41, "kinetic_energy_and_motion": "S 90%"}, {"frequency_cm-1": 266, "symmetry": "B2", "area_percent_of_strongest": 1, "kinetic_energy_and_motion": "S 79%, Zn 20%; stretches Zn–S"}, {"frequency_cm-1": 266, "symmetry": "B1", "area_percent_of_strongest": "<1", "kinetic_energy_and_motion": "S 87%"}, {"frequency_cm-1": 273, "symmetry": "A2", "area_percent_of_strongest": "<1", "kinetic_energy_and_motion": "S 85%; stretches Zn–S"}, {"frequency_cm-1": 274, "symmetry": "A1", "area_percent_of_strongest": 11, "kinetic_energy_and_motion": "S 82%, Zn 18%; stretches Zn–S"}, {"frequency_cm-1": 276, "symmetry": "B1", "area_percent_of_strongest": 5, "kinetic_energy_and_motion": "S 83%, Zn 16%; stretches Zn–S"}, {"frequency_cm-1": 278, "symmetry": "B2", "area_percent_of_strongest": "<1", "kinetic_energy_and_motion": "S 90%; stretches Zn–S"}, {"frequency_cm-1": 280, "symmetry": "B2", "area_percent_of_strongest": 5, "kinetic_energy_and_motion": "S 85%; stretches Zn–S"}, {"frequency_cm-1": 280, "symmetry": "A2", "area_percent_of_strongest": "<1", "kinetic_energy_and_motion": "S 95%"}, {"frequency_cm-1": 287, "symmetry": "B1", "area_percent_of_strongest": "<1", "kinetic_energy_and_motion": "S 81%, Zn 18%; stretches Zn–S"}, {"frequency_cm-1": 289, "symmetry": "B2", "area_percent_of_strongest": 2, "kinetic_energy_and_motion": "S 88%; stretches Zn–S"}, {"frequency_cm-1": 292, "symmetry": "A1", "area_percent_of_strongest": 40, "kinetic_energy_and_motion": "S 96%; stretches Zn–S"}, {"frequency_cm-1": 293, "symmetry": "B1", "area_percent_of_strongest": "<1", "kinetic_energy_and_motion": "S 83%, Zn 17%; stretches Zn–S"}, {"frequency_cm-1": 300, "symmetry": "A2", "area_percent_of_strongest": "<1", "kinetic_energy_and_motion": "S 87%; stretches Zn–S"}, {"frequency_cm-1": 305, "symmetry": "A1", "area_percent_of_strongest": 9, "kinetic_energy_and_motion": "S 95%; stretches Zn–S"}, {"frequency_cm-1": 306, "symmetry": "A2", "area_percent_of_strongest": "<1", "kinetic_energy_and_motion": "S 90%; stretches Zn–S"}, {"frequency_cm-1": 308, "symmetry": "B1", "area_percent_of_strongest": 2, "kinetic_energy_and_motion": "S 88%; stretches Zn–S"}, {"frequency_cm-1": 311, "symmetry": "A2", "area_percent_of_strongest": 1, "kinetic_energy_and_motion": "S 95%; stretches Zn–S"}, {"frequency_cm-1": 312, "symmetry": "B2", "area_percent_of_strongest": "<1", "kinetic_energy_and_motion": "S 86%; stretches Zn–S"}, {"frequency_cm-1": 313, "symmetry": "A1", "area_percent_of_strongest": 2, "kinetic_energy_and_motion": "S 92%; stretches Zn–S"}, {"frequency_cm-1": 315, "symmetry": "B1", "area_percent_of_strongest": 1, "kinetic_energy_and_motion": "S 81%, Zn 19%; stretches Zn–S"}, {"frequency_cm-1": 317, "symmetry": "A1", "area_percent_of_strongest": 2, "kinetic_energy_and_motion": "S 90%; stretches Zn–S"}, {"frequency_cm-1": 319, "symmetry": "B2", "area_percent_of_strongest": "<1", "kinetic_energy_and_motion": "S 94%; stretches Zn–S"}, {"frequency_cm-1": 320, "symmetry": "A2", "area_percent_of_strongest": "<1", "kinetic_energy_and_motion": "S 95%; stretches Zn–S"}, {"frequency_cm-1": 326, "symmetry": "A2", "area_percent_of_strongest": "<1", "kinetic_energy_and_motion": "S 86%; stretches Zn–S"}, {"frequency_cm-1": 327, "symmetry": "B2", "area_percent_of_strongest": 10, "kinetic_energy_and_motion": "S 89%; stretches Zn–S"}, {"frequency_cm-1": 329, "symmetry": "A1", "area_percent_of_strongest": 16, "kinetic_energy_and_motion": "S 92%; stretches Zn–S"}, {"frequency_cm-1": 332, "symmetry": "B1", "area_percent_of_strongest": 4, "kinetic_energy_and_motion": "S 89%; stretches Zn–S"}], "optical_modes_by_where_symmetry_allows_them": {"Raman": "17A2", "Raman and infrared": "16A1 + 18B1 + 18B2"}, "mean_electronic_permittivity": 6.4}, "structure": {"cell": {"a": 7.88, "b": 23.652, "c": 11.056}, "sites": [["Hg", "16b", 0.0033, 0.1707, 0], ["Zn", "8a", 0, 0, 0.4993], ["Zn", "8a", 0, 0, 0.9994], ["Zn", "16b", 0.0003, 0.165, 0.4996], ["S", "16b", 0.0012, 0.2584, 0.1338], ["S", "16b", 0.0161, 0.4207, 0.6224], ["S", "16b", 0.0174, 0.0824, 0.617]], "relaxed_in": "r²SCAN", "starting_structure": "a calculated one from the Alexandria database"}, "ground_state": {"method": "r²SCAN", "program": "dft", "energy_above_hull_meV_per_atom": 21, "magnetic_order": "none"}, "notes_on_the_results": {"notes": ["Its lines under 50 cm⁻¹ aren't counted among the strongest, in the shares or in the efficiencies. They lie close to the laser's own line, and their areas go nearly as the inverse square of an unsure frequency. As calculated, and in percent of the strongest line above 50 cm⁻¹, those areas are 27 at 32, 16 at 33, 1 at 35, under 1 at 36, under 1 at 42, 3 at 43, under 1 at 44 and 26 at 45 cm⁻¹.", "In the vibration at 54 cm⁻¹, with the largest move of an atom taken as 0.1 Å, the first-order changes of length include −0.02 to +0.02 Å for Zn–S (2.32 to 2.36 Å long, and changing most at 2.34) and −0.05 to +0.03 Å for Hg–S (2.55 to 2.56 Å long).", "For the three strongest lines above 50 cm⁻¹, the sites with at least 15% of the kinetic energy are: Hg (51%) and Zn3 (31%) in the A1 line at 54 cm⁻¹; S1 (59%) and S3 (17%) in the A1 line at 263 cm⁻¹; S3 (47%) and S2 (42%) in the A1 line at 292 cm⁻¹. An element's sites are numbered in the structure's order.", "With a least direct gap of only 1.46 eV in r²SCAN, the Raman strengths are rough, and in our test a gap of 1.2 eV gave ZnO the wrong strongest line. They grow fast as a gap narrows, so any error in the gap shows in them, and a laser of 2.33 eV that is near the real gap, or above it, gives other strengths, by resonance.", "Polar modes are given at their transverse frequencies, with only the Raman area that is scattered within about 15 cm⁻¹ of those. Their longitudinal and oblique waves scatter at other frequencies, up to 338 cm⁻¹, and are left out of the lines, the total and the shares."]}, "run_times": {"this_property": ["r²SCAN DFPT Γ-point phonons, permittivity and Born charges with their ground state (24 atoms, 48 k-points, further k-points of its own for the field's response): 6.1 min on 16 vCPUs (AMD EPYC).", "r²SCAN DFPT Raman tensors and χ⁽²⁾ with their ground state (24 atoms, 4×4×4 k-mesh, 7×7×7 k-mesh for the density and further k-points of its own for the field's response): 14 min on 16 vCPUs (AMD EPYC).", "Together these used 5.3 vCPU-hours."]}}